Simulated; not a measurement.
{"formula": "Ti3.75Sc1.25Si3", "space_group": "P6_3/mcm", "property": "random alloy", "of": {"alloy": "(Ti1-xScx)5Si3", "x": 0.25}, "method": {"name": "r²SCAN on a special quasirandom cell of 64 atoms, at 0 K and without the entropy of mixing", "program": "The DFT code, and icet 4.0 for the arrangement", "known_error": "We have no test on such alloys, and in our tests on eight alloys of two metals, the mixing energy missed the measured or fitted one by 17 meV per atom on average, and by 48 in Cu–Au."}, "notes": ["Neither end member was found to have moments, and the cell was calculated without spin.", "Sc is spread evenly over 2 kinds of site, though real atoms may prefer one."], "structure": {"cell": {"a": 7.554, "c": 5.277}, "sites": [[{"Ti": 0.75, "Sc": 0.25}, "4d", "1/3", "2/3", 0], [{"Ti": 0.75, "Sc": 0.25}, "6g", 0.2488, 0, 0.25], ["Si", "6g", 0.609, 0, 0.25]], "relaxed_in": "r²SCAN", "starting_structure": "one between the relaxed Ti5Si3 and Sc5Si3, both begun in the structure of Ti5Si3, which is a measured one from the Crystallography Open Database"}, "values": {"mixing_energy_meV_per_atom": 49.1, "interaction_parameter_eV_per_shared_site": 0.419, "formation_energy_eV_per_atom": -0.755, "density_g_per_cm3": 4.07, "volume_Å3_per_atom": 16.3, "volume_above_vegards_law_percent": -0.3}, "ground_state": {"method": "r²SCAN", "program": "dft", "energy_above_hull_meV_per_atom": 49}, "notes_on_the_results": {"notes": ["The mixing energy takes the end members on the cell's own k-points, and would be 49.0 meV per atom with them on their usual meshes. In our tests on small cells of metals, the k-points left errors of up to 4 meV per atom in the mixing energy.", "The structure is the supercell's average, in Ti5Si3's symmetry, and the atoms lie up to 0.21 Å from its sites. A learned potential took the relaxation's first steps, and DFT finished it.", "The formation energy is relative to ω-Ti (lower in r²SCAN than its usual form), hcp Sc (ferromagnetic in r²SCAN, unlike the real metal; the moments lower that metal by about 40 meV per Sc atom) and diamond Si."]}, "run_times": {"this_property": ["r²SCAN single point, 10 runs (16 atoms): from 6 s (175 k-points, light settings) to 49 s (175 k-points, spin-polarised, light settings) on 4 vCPUs, summing to 2.9 min.", "r²SCAN single point, 3 runs (spin-polarised, light settings): from 6 s (16 atoms, 175 k-points) to 2.1 min (32 atoms, 126 k-points) on 16 vCPUs, summing to 3.1 min.", "r²SCAN relaxation, 2 runs (16 atoms): 7 s (200 k-points, 6 steps) and 13 s (490 k-points, 4 steps) on 16 vCPUs (AMD EPYC).", "r²SCAN single point with band energies (16 atoms, 216 k-points, bands at 104 k-points): 27 s on 16 vCPUs (AMD EPYC 7R43).", "The learned potential PET-MAD, first guess at the structure, which DFT may not use (16 atoms): 18 s on 4 vCPUs (AMD EPYC).", "r²SCAN single point, 7 runs (16 atoms): from 15 s (150 k-points, light settings) to 45 s (150 k-points, spin-polarised, light settings) on 4 vCPUs (Intel Xeon), summing to 3.2 min.", "r²SCAN single point, 9 runs: from 11 s (16 atoms, 441 k-points) to 3.1 min (64 atoms, 112 k-points) on 16 vCPUs, summing to 7.7 min.", "r²SCAN relaxation, 2 runs: 10 s (16 atoms, 175 k-points, 3 steps) and 3.3 min (64 atoms, 48 k-points, 4 steps) on 16 vCPUs (Intel Xeon).", "r²SCAN single point with band energies (16 atoms, 175 k-points, bands at 92 k-points): 14 s on 16 vCPUs (Intel Xeon).", "The learned potential PET-MAD, relaxations of the shaken end members, with the choice of their supercell (64 atoms): 44 s on 4 vCPUs (AMD EPYC).", "icet and the learned potential PET-MAD, search for a special quasirandom structure, and its relaxation to start DFT from (64 atoms): 53 s on 4 vCPUs (AMD EPYC).", "Together these used 4.6 vCPU-hours.", "Its runs, timed or not, include those on its pure end members."]}}